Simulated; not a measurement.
{"formula": "Rb8I3Br4", "space_group": "C2/m", "property": "a calculation that gave no result", "of": {"calculation": "a fit to the energies of spin orders", "settings": {"transition": "Curie"}}, "method": {"name": "a fit to the energies of spin orders, for the crystal as relaxed in r²SCAN+rVV10", "program": "The DFT code for the ground state"}, "notes": ["The remaining notes are on the crystal's structure and ground state.", "r²SCAN+rVV10 can choose the wrong magnetic order, or give one to a crystal that really has none."], "caution": "The crystal's structure or ground state is in some doubt; see the notes after the results.", "structure": {"cell": {"a": 14.146, "b": 14.156, "c": 10.006, "beta": 134.94}, "sites": [["Rb", "4g", 0, 0.2561, 0], ["Rb", "4h", 0, 0.2528, 0.5], ["Rb", "4i", 0.2579, 0, 0.5115], ["Rb", "4i", 0.2601, 0, 0.0075], ["I", "2a", 0, 0, 0], ["I", "4e", 0.25, 0.25, 0], ["Br", "2b", 0, 0.5, 0], ["Br", "2d", 0, 0.5, 0.5], ["Br", "4f", 0.25, 0.25, 0.5]], "relaxed_in": "r²SCAN+rVV10", "starting_structure": "a calculated one from the Alexandria database"}, "ground_state": {"method": "r²SCAN+rVV10", "program": "dft", "energy_above_hull_meV_per_atom": 37, "magnetic_order": "ferromagnetic", "kind_of_order_is_decided_in_this_method": false}, "notes_on_the_results": {"notes": ["The calculation in r²SCAN+rVV10 gave no ordering temperature. The couplings were to be fitted to the energies of collinear orders. 11 runs were made, in cells of up to 15 atoms, of which 10 are left out, for moments that changed their sizes or directions. The k-meshes have 60 points. That leaves too few to fix the couplings, so there are no values. Spins that turn over or change size with their order don't follow a Heisenberg model.", "The remaining notes are on the crystal's structure and ground state.", "The magnetic order is undecided, since a rougher run with opposed spins, which are slight within the atomic spheres, ended near or below parallel spins and wasn't followed up.", "In r²SCAN+rVV10, a gap as narrow as this crystal's is often half the real one, or less."]}, "run_times": {"this_calculation": ["r²SCAN+rVV10 single point, 11 runs (15 atoms, 60 k-points, spin-polarised): 16 to 48 s each on 16 vCPUs (Intel Xeon), summing to 5.0 min."]}}